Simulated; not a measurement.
{"formula": "MgZnBr4", "space_group": "C2/m", "property": "electric field gradients and quadrupole couplings", "method": {"name": "r²SCAN+rVV10", "program": "dft", "known_error": "In our tests on 74 crystals, 83 quadrupole couplings of various elements lay typically 10% from the measured ones, and within 25% four times in five, though small ones can be far off."}, "notes": ["The gradients are for atoms at rest. Vzz is the tensor's principal value of largest size. A coupling is the size of eQVzz/h, for the isotope's tabulated quadrupole moment Q (Stone, IAEA, INDC(NDS)-0833, 2021). A site's number counts its element's sites in the structure's order.", "The remaining notes are on the crystal's structure and ground state.", "The gap of a halide in r²SCAN+rVV10 is typically 25 to 35% too narrow, by our tests."], "structure": {"cell": {"a": 14.089, "b": 3.776, "c": 6.543, "beta": 117.65}, "sites": [["Mg", "2a", 0, 0, 0], ["Zn", "2d", 0, 0.5, 0.5], ["Br", "4i", 0.1189, 0, 0.4571], ["Br", "4i", 0.3803, 0, 0.0516]], "relaxed_in": "r²SCAN+rVV10", "starting_structure": "a calculated one from the Alexandria database"}, "values": {"sites": {"Mg": {"Vzz_1e21_V_per_m2": 0.134, "asymmetry": 0.3, "isotope": "25Mg", "quadrupole_coupling_size_MHz": 0.647, "highest_NQR_line_MHz": 0.191}, "Zn": {"Vzz_1e21_V_per_m2": 0.25, "asymmetry": 0.08, "isotope": "67Zn", "quadrupole_coupling_size_MHz": 0.744, "highest_NQR_line_MHz": 0.223}, "Br1": {"Vzz_1e21_V_per_m2": -6.99, "asymmetry": 0.77, "Vzz_axis": "at 76° to its shortest bond (to Zn)", "isotope": "79Br", "quadrupole_coupling_size_MHz": 52.2, "highest_NQR_line_MHz": 28.5}, "Br2": {"Vzz_1e21_V_per_m2": 6.66, "asymmetry": 0.39, "Vzz_axis": "at 14° to its shortest bond (to Zn)", "isotope": "79Br", "quadrupole_coupling_size_MHz": 49.7, "highest_NQR_line_MHz": 25.5}}}, "ground_state": {"method": "r²SCAN+rVV10", "program": "dft", "energy_above_hull_meV_per_atom": 25, "magnetic_order": "none"}, "notes_on_the_results": {"notes": ["By Löwdin's projections, Br1's p orbital along the axis of Vzz holds 1.91 electrons, and the two across it 1.86 each on average; Br2's p orbital along the axis of Vzz holds 1.85 electrons, and the two across it 1.90 each on average. These counts move charge from anions to cations, so they compare only between sites with like neighbours, and to about 0.03 electron. In our tests an imbalance of under 0.2 electron followed the gradient poorly."]}, "run_times": {"this_property": ["r²SCAN+rVV10 single point with electric field gradients (6 atoms, 240 k-points): 18 s on 4 vCPUs (Intel Xeon).", "r²SCAN+rVV10 single point (6 atoms, 240 k-points): 26 s on 4 vCPUs (Intel Xeon).", "Together these used 2.9 vCPU-minutes."]}}